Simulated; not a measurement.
{"formula": "GdErH2Br4", "space_group": "P-6m2", "property": "band gap", "method": {"name": "HSE06, without phonons or spin–orbit coupling", "program": "our DFT code"}, "notes": ["Whether the gap is direct is judged in the zone of the magnetic cell, which is 4 times as large as the crystal's primitive cell and folds its bands.", "Real 4f levels can lie within the gap, and absorb light below it.", "HSE06 with spin–orbit coupling isn't set up here for magnets.", "The remaining notes are on the crystal's structure and ground state.", "Er is calculated as trivalent, with its 4f electrons held in the core, so their moment and levels are left out. Its PAW file is pslibrary's, regenerated with an added f projector that was set by agreement with VASP.", "r²SCAN+rVV10 can choose the wrong magnetic order, or give one to a crystal that really has none."], "structure": {"cell": {"a": 3.811, "c": 13.971}, "sites": [["Gd", "1a", 0, 0, 0], ["Er", "1b", 0, 0, 0.5], ["H", "1c", "1/3", "2/3", 0], ["H", "1f", "2/3", "1/3", 0.5], ["Br", "2h", "1/3", "2/3", 0.3655], ["Br", "2i", "2/3", "1/3", 0.1386]], "relaxed_in": "r²SCAN+rVV10", "starting_structure": "a calculated one from the Open Quantum Materials Database"}, "values": {"band_gap_eV": 4.58, "gap_type": "direct", "least_direct_gap_eV": 4.58, "band_gap_with_spin_orbit_eV": null}, "ground_state": {"method": "r²SCAN+rVV10", "program": "our DFT code", "energy_above_hull_meV_per_atom": 3, "band_gap_eV": 3.27, "magnetic_order_without_the_4f_moments_of_Er": "antiferromagnetic"}, "notes_on_the_results": {"on_the_method": {"known_error": "In our tests on ten ionic halides to which it gave 4 to 6 eV, HSE06 was 1.1 to 2.6 eV narrower than the measured band gap."}}, "run_times": {"this_property": ["Our DFT code, HSE06 single point with band energies (32 atoms, 9 k-points, bands at 6 k-points, spin-polarised): 23 min on 16 vCPUs (Intel Xeon)."]}}